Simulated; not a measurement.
{"material": "amorphous SiO₂/largely crystalline HfO₂ with an oxide layer of 50% La and 50% Lu, at 3.6×10¹⁴ cations/cm²", "family": "thinner and thicker dipole layers between amorphous silica and largely crystalline hafnia", "design": {"dopant": "Lu", "codopant": "La", "share": 50, "cations": 4}, "added_cations_1e14_per_cm2": {"La": 1.81, "Lu": 1.81}, "method": "Learned potentials made this structure. NEP89 quenched the two films, and PET-MAD relaxed them, and then, with every mass set to 25 u, melted the middle of the stack at 5000 K, held it at 3200 K for 4.5 ps, cooled it to 1400 K in 9 ps and then to 100 K, and relaxed it. r²SCAN at 500 eV (PAW, Γ point, dipole correction) then relaxed it for up to 12 steps, towards 0.12 eV/Å. Atoms tagged 0 stayed where the potentials put them, and those tagged 2 moved as one body. The undoped stacks' and crystalline oxides' values were calculated beforehand in the DFT code, with the same PAW files. A threshold shift is the vacuum step of a blank, which is the same stack with a layer of HfO₂, less this stack's. The blank's layer has as many cations as this one. What HSE06 adds to the blank is taken from a blank with eight. No cell was tested for whether bonds still join the silica to the hafnia.", "check_against_measurements": "At this dose the method failed its check. With La, Al and Y, mean shifts from the blank were 0.165 V off, where predicting no shift gives 0.166, though the three came out in the measured order. From the stack with no layer, which wasn't the check's zero, they were 0.05 V off. The measured values were interpolated or scaled from other doses, and the other elements and quantities are unchecked at this one. Measured with La alone, in other stacks: −55 mV for each 10¹⁴/cm² (Suarez-Segovia et al., IEEE Electron Device Letters), and −0.35 V from a cap of unknown dose (Sato et al., VLSI Symposium 2008). No measured shift was compared for Lu.", "limits": "There is no silicon channel, gate metal or fixed charge, and the layer was put at the interface by hand. The potentials have no explicit long-range electrostatics. PET-MAD's energies favour large dipoles more than r²SCAN's do, so it probably exaggerates differences between layers. The slab's free faces can set its gap. The melt's height is fixed by an assumed volume for each oxide, which the added thickness mostly repeats.", "note": "This is one small glass. Its step scatters from glass to glass by 0.6 to 1.2 V, depending on the layer, so only the mean of many is a prediction. A state's shares are as the DFT code divides it among the atoms, and another division would give other shares.", "zero_of_the_shifts": "The blank only adds HfO₂ to HfO₂, which should shift nothing, yet its vacuum step lies 0.21 ± 0.05 V from that of the stack with no layer, for an unknown cause. So the zero of these shifts is unsure by about that much, and those from the blank were mostly more negative than the measured ones.", "threshold_shift_of_all_cells_V": {"mean": -0.319, "standard_error": 0.07, "cells": 128, "mean_from_the_stack_with_no_layer": -0.106}, "r2SCAN": {"vacuum_step_hafnia_less_silica_eV": -0.932, "slab_gap_eV": 4.053, "highest_filled_state_shares": {"O": 0.95, "Si": 0.0, "Hf": 0.04, "La": 0.0, "Lu": 0.0}, "lowest_empty_state_shares": {"O": 0.59, "Si": 0.34, "Hf": 0.02, "La": 0.05, "Lu": 0.01}, "threshold_shift_V": 0.125, "largest_force_left_eV_per_angstrom": 0.083, "dopants": {"La": {"effective_coordination_number": 5.18, "oxygen_bond_angstrom": 2.424, "share_of_its_oxygens_on_Si": 0.4, "share_of_its_oxygens_on_Hf": 0.7}, "Lu": {"effective_coordination_number": 5.16, "oxygen_bond_angstrom": 2.168, "share_of_its_oxygens_on_Si": 0.1, "share_of_its_oxygens_on_Hf": 1.0}}, "Si_O_Si_bridges": 44, "oxygens_on_one_Si": 8, "O_O_bonds": 0}, "HSE06_on_that_structure": {"vacuum_step_hafnia_less_silica_eV": -1.017, "slab_gap_eV": 5.096}, "structure_from_the_learned_potentials": {"cell_angstrom": [10.5, 10.5, 28.0], "elements": "O Si Si O O Si Si O O Si O O Si O O O O O Si O O O O O O O O O Si O O Si O O O Si Si O O O Si O O O Si O O Si O O Si Si Si O Si O O O O Si O O Si Si Si O Si Si O O O O Hf Hf O Hf Hf O O O Hf Hf O O O O O O O O O O Hf O O O Hf Hf Hf O O O O O O Hf O Hf O O O O O O O O O Hf Hf Hf O O O Hf O O O Hf O O Hf Hf Hf O O Hf O O Hf O O Hf O Hf O La O Lu Lu La O O O O", "tags": "1000101111101001001100001010101011101111000010000101110001101010001001101211121122121222121222211212211122211212112222212111111212112122221111221111111111", "positions_angstrom": [[9.682, 8.939, 11.74], [2.773, 7.508, 6.099], [5.548, 6.995, 6.903], [3.584, 1.217, 7.844], [3.132, 0.894, 10.378], [3.217, 6.475, 8.609], [8.903, 3.83, 9.928], [3.223, 1.259, 12.965], [5.184, 10.199, 9.506], [5.689, 9.323, 10.8], [8.586, 2.485, 9.091], [2.497, 7.604, 7.698], [3.201, 0.154, 11.809], [8.548, 8.969, 5.941], [0.393, 4.509, 6.677], [5.388, 7.749, 10.6], [6.854, 7.806, 7.415], [10.115, 5.268, 9.04], [4.337, 1.106, 9.301], [4.01, 6.57, 12.636], [9.142, 8.653, 8.511], [6.147, 5.694, 6.141], [2.276, 0.732, 5.711], [8.913, 0.657, 7.478], [2.124, 0.627, 15.156], [10.33, 0.14, 5.333], [1.922, 9.663, 11.98], [8.212, 4.478, 7.384], [0.806, 8.618, 11.419], [4.796, 1.503, 5.561], [9.534, 3.44, 11.436], [2.027, 4.667, 6.631], [3.082, 6.658, 10.19], [5.04, 3.923, 14.324], [5.245, 2.393, 9.872], [0.05, 9.358, 8.931], [5.788, 3.94, 9.648], [4.624, 9.82, 11.994], [7.618, 0.196, 9.79], [0.69, 1.695, 12.879], [6.69, 4.342, 6.842], [7.545, 0.778, 5.217], [4.416, 7.71, 5.946], [2.776, 3.269, 6.221], [8.694, 10.212, 11.006], [5.593, 3.934, 7.984], [2.401, 5.958, 5.663], [9.656, 5.201, 7.493], [9.346, 6.672, 6.882], [8.758, 0.951, 12.085], [8.824, 0.057, 5.946], [1.974, 1.684, 13.916], [2.709, 9.773, 15.824], [0.96, 8.375, 9.831], [1.202, 10.078, 6.039], [2.55, 5.073, 8.119], [4.798, 6.534, 8.263], [7.352, 4.366, 10.111], [5.0, 5.002, 10.6], [6.364, 1.635, 5.974], [4.728, 4.992, 17.067], [6.475, 1.238, 7.557], [9.658, 2.179, 12.619], [3.366, 1.736, 6.328], [7.773, 1.135, 8.54], [0.888, 9.844, 7.629], [4.444, 6.495, 11.08], [8.456, 7.984, 7.207], [6.737, 3.186, 5.729], [2.06, 3.125, 14.57], [10.06, 0.01, 9.981], [1.851, 8.677, 5.445], [4.236, 8.639, 18.713], [4.511, 2.25, 22.357], [6.397, 2.447, 18.286], [8.459, 1.087, 15.709], [1.083, 5.492, 18.381], [2.76, 1.101, 22.781], [5.883, 10.19, 19.003], [8.217, 5.096, 14.26], [2.758, 10.167, 21.254], [6.263, 10.165, 21.252], [9.748, 9.672, 19.064], [4.511, 3.502, 20.775], [5.923, 6.868, 15.268], [6.263, 8.793, 22.722], [9.761, 8.792, 22.733], [8.022, 8.754, 20.77], [3.142, 8.748, 14.631], [2.759, 6.354, 22.782], [6.046, 7.758, 18.581], [4.511, 0.778, 20.966], [9.758, 4.912, 21.258], [8.01, 6.03, 20.962], [6.262, 1.1, 22.78], [2.674, 7.389, 18.652], [9.856, 8.266, 15.925], [4.51, 7.5, 22.354], [2.353, 7.087, 13.872], [1.003, 8.754, 20.77], [8.013, 3.504, 20.773], [0.167, 7.232, 17.779], [9.769, 10.213, 15.555], [8.199, 7.915, 17.1], [1.01, 0.781, 20.965], [2.757, 4.913, 21.26], [4.509, 6.027, 20.967], [4.646, 3.738, 18.585], [6.805, 6.78, 12.654], [6.262, 3.542, 22.728], [2.736, 9.986, 19.168], [8.013, 0.781, 20.962], [6.393, 4.824, 19.114], [8.434, 8.221, 14.417], [1.01, 3.503, 20.778], [2.756, 8.793, 22.722], [6.26, 6.352, 22.781], [8.013, 2.248, 22.355], [6.26, 4.914, 21.257], [7.776, 9.127, 18.591], [4.512, 8.752, 20.77], [7.155, 9.408, 11.6], [4.135, 2.396, 17.092], [8.11, 3.653, 18.54], [9.829, 4.712, 19.147], [7.695, 0.22, 17.414], [4.084, 9.854, 16.81], [8.012, 7.5, 22.353], [1.452, 9.188, 16.67], [9.756, 3.54, 22.732], [1.095, 8.812, 18.664], [3.587, 3.999, 15.583], [1.007, 7.501, 22.354], [8.154, 4.936, 17.032], [9.757, 6.348, 22.782], [9.761, 10.162, 21.255], [9.76, 1.097, 22.783], [1.008, 6.029, 20.966], [5.65, 0.883, 17.244], [9.135, 2.51, 14.15], [2.895, 5.757, 15.099], [6.287, 5.451, 13.98], [2.76, 3.543, 22.733], [1.01, 2.247, 22.36], [2.83, 4.632, 19.11], [6.292, 8.812, 14.004], [9.013, 2.55, 16.962], [9.647, 4.185, 15.672], [6.533, 6.257, 17.243], [9.146, 6.745, 12.841], [0.941, 4.558, 16.75], [0.376, 7.032, 14.709], [6.459, 0.706, 15.348], [1.06, 7.24, 12.218]]}, "structure_after_r2SCAN": {"cell_angstrom": [10.5, 10.5, 28.0], "elements": "O Si Si O O Si Si O O Si O O Si O O O O O Si O O O O O O O O O Si O O Si O O O Si Si O O O Si O O O Si O O Si O O Si Si Si O Si O O O O Si O O Si Si Si O Si Si O O O O Hf Hf O Hf Hf O O O Hf Hf O O O O O O O O O O Hf O O O Hf Hf Hf O O O O O O Hf O Hf O O O O O O O O O Hf Hf Hf O O O Hf O O O Hf O O Hf Hf Hf O O Hf O O Hf O O Hf O Hf O La O Lu Lu La O O O O", "tags": "1000101111101001001100001010101011101111000010000101110001101010001001101211121122121222121222211212211122211212112222212111111212112122221111221111111111", "positions_angstrom": [[9.646, 8.966, 11.724], [2.773, 7.508, 6.099], [5.548, 6.995, 6.903], [3.584, 1.217, 7.844], [3.07, 0.888, 10.358], [3.217, 6.475, 8.609], [8.867, 3.847, 9.917], [3.074, 1.263, 12.938], [5.16, 10.244, 9.502], [5.65, 9.358, 10.787], [8.561, 2.48, 9.111], [2.497, 7.604, 7.698], [3.126, 0.15, 11.792], [8.548, 8.969, 5.941], [0.393, 4.509, 6.677], [5.298, 7.808, 10.552], [6.854, 7.806, 7.415], [10.115, 5.268, 9.04], [4.298, 1.13, 9.314], [3.923, 6.621, 12.633], [9.142, 8.653, 8.511], [6.147, 5.694, 6.141], [2.276, 0.732, 5.711], [8.913, 0.657, 7.478], [1.859, 0.643, 15.073], [10.33, 0.14, 5.333], [1.89, 9.601, 11.962], [8.212, 4.478, 7.384], [0.753, 8.586, 11.39], [4.796, 1.503, 5.561], [9.438, 3.488, 11.442], [2.027, 4.667, 6.631], [3.06, 6.651, 10.184], [4.9, 3.923, 14.239], [5.187, 2.425, 9.886], [0.05, 9.358, 8.931], [5.75, 3.965, 9.649], [4.576, 9.866, 11.983], [7.606, 0.145, 9.743], [0.526, 1.696, 12.812], [6.69, 4.342, 6.842], [7.545, 0.778, 5.217], [4.416, 7.71, 5.946], [2.776, 3.269, 6.221], [8.661, 10.217, 10.986], [5.593, 3.934, 7.984], [2.401, 5.958, 5.663], [9.656, 5.201, 7.493], [9.346, 6.672, 6.882], [8.635, 0.988, 12.018], [8.824, 0.057, 5.946], [1.794, 1.7, 13.843], [2.428, 9.803, 15.761], [0.942, 8.355, 9.808], [1.202, 10.078, 6.039], [2.55, 5.073, 8.119], [4.798, 6.534, 8.263], [7.32, 4.396, 10.071], [4.975, 5.027, 10.613], [6.364, 1.635, 5.974], [4.381, 5.084, 16.978], [6.475, 1.238, 7.557], [9.507, 2.212, 12.593], [3.366, 1.736, 6.328], [7.773, 1.135, 8.54], [0.888, 9.844, 7.629], [4.42, 6.531, 11.092], [8.456, 7.984, 7.207], [6.737, 3.186, 5.729], [1.89, 3.143, 14.48], [10.051, 0.014, 9.97], [1.851, 8.677, 5.445], [3.849, 8.737, 18.651], [4.104, 2.381, 22.268], [6.01, 2.542, 18.246], [8.138, 1.152, 15.674], [0.693, 5.608, 18.313], [2.353, 1.233, 22.692], [5.502, 10.3, 18.932], [8.02, 5.148, 14.146], [2.351, 10.299, 21.165], [5.856, 10.297, 21.163], [9.362, 9.789, 18.979], [4.103, 3.634, 20.686], [5.69, 6.901, 15.152], [5.856, 8.924, 22.633], [9.354, 8.924, 22.644], [7.614, 8.886, 20.682], [2.943, 8.767, 14.615], [2.351, 6.486, 22.694], [5.666, 7.872, 18.5], [4.104, 0.91, 20.877], [9.351, 5.044, 21.169], [7.603, 6.162, 20.874], [5.854, 1.232, 22.691], [2.272, 7.506, 18.618], [9.573, 8.322, 15.844], [4.103, 7.632, 22.265], [2.164, 7.117, 13.816], [0.595, 8.886, 20.682], [7.606, 3.636, 20.684], [-0.21, 7.356, 17.703], [9.431, 10.277, 15.536], [7.835, 8.03, 16.998], [0.602, 0.913, 20.876], [2.35, 5.045, 21.172], [4.102, 6.159, 20.878], [4.252, 3.848, 18.503], [6.623, 6.759, 12.512], [5.855, 3.674, 22.639], [2.35, 10.108, 19.074], [7.606, 0.913, 20.873], [5.993, 4.939, 19.03], [8.202, 8.242, 14.316], [0.602, 3.635, 20.689], [2.349, 8.925, 22.633], [5.853, 6.484, 22.692], [7.606, 2.38, 22.267], [5.853, 5.046, 21.168], [7.412, 9.221, 18.506], [4.104, 8.884, 20.682], [7.109, 9.411, 11.587], [3.805, 2.488, 16.992], [7.713, 3.742, 18.472], [9.411, 4.844, 19.058], [7.337, 0.339, 17.379], [3.765, 9.938, 16.767], [7.605, 7.632, 22.264], [1.149, 9.236, 16.581], [9.349, 3.672, 22.643], [0.716, 8.949, 18.587], [3.418, 4.01, 15.455], [0.6, 7.633, 22.266], [7.74, 4.985, 16.924], [9.35, 6.48, 22.694], [9.354, 10.294, 21.167], [9.353, 1.229, 22.694], [0.601, 6.16, 20.878], [5.313, 0.968, 17.187], [8.933, 2.527, 14.104], [2.64, 5.74, 14.982], [6.091, 5.492, 13.869], [2.353, 3.675, 22.644], [0.602, 2.379, 22.271], [2.441, 4.747, 19.016], [6.067, 8.872, 13.993], [8.648, 2.618, 16.936], [9.295, 4.225, 15.636], [6.175, 6.356, 17.174], [8.965, 6.791, 12.748], [0.553, 4.712, 16.668], [0.178, 7.179, 14.613], [6.16, 0.721, 15.275], [0.94, 7.172, 12.13]]}, "run_times": ["melt and quench of 2 cells with the learned potential PET-MAD, 64 runs (154 atoms): 2,233 to 4,545 s each on 4 vCPUs (AMD EPYC, Intel Xeon).", "r²SCAN relaxation, 128 runs (154 atoms): 103 to 852 s each on 16 vCPUs (AMD EPYC, Intel Xeon).", "HSE06 single point, 4 runs (154 atoms): 422 to 694 s each on 16 vCPUs (AMD EPYC)."]}